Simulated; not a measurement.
{"formula": "MgAuGa", "space_group": "P-62m", "property": "surface energy and work function", "of": {"face": "(1 1 -2 1)", "terminations": ["Au, with Ga at 0.16 Å beneath it as cut", "2 Au, with 2 Mg at 0.29 Å beneath it as cut"]}, "method": {"name": "r²SCAN on a slab", "program": "dft", "known_error": "In our r²SCAN tests, work functions were 0.2 eV too low on average and up to 0.7 (37 faces of 16 crystals), and five elements' mean surface energies within 21% of measurement; compounds' are untested."}, "notes": ["The surface stress is rough: in our test on one face of a metal, it went from 0.8 to 1.9 N/m with the mesh and the thickness.", "The cut breaks 14.1 Mg–Ga (3.00 to 3.04 Å), 11.0 Mg–Au (2.82 to 2.85 Å), 7.8 Au–Ga (2.66 to 2.68 Å), 4.7 Mg–Mg (3.39 Å) and 1.6 Au–Au (3.39 Å) bonds per nm², for the two new faces together.", "The slab's two sides differ, so its energy and stress are their means, and any pair of numbers is in the order of the terminations.", "The slab is bare and stoichiometric. A learned potential (PET-OMat) chose its cut and starting positions, from which r²SCAN relaxed it, with its middle held. A reconstruction may have been missed, and no other thickness was tried.", "The values leave out spin–orbit coupling."], "structure": {"cell": {"a": 7.362, "c": 3.391}, "sites": [["Mg", "3f", 0.3824, 0, 0], ["Au", "1a", 0, 0, 0], ["Au", "2d", "1/3", "2/3", 0.5], ["Ga", "3g", 0.7177, 0, 0.5]], "relaxed_in": "r²SCAN", "starting_structure": "a measured one from the Crystallography Open Database", "slab": {"atoms": 45, "thickness_A": 12.5, "surface_cell": {"a": 8.11, "b": 8.11, "gamma": 103.7}}}, "values": {"mean_surface_energy_J_per_m2": 0.85, "work_function_eV": [4.18, 3.98], "mean_tensile_surface_stress_averaged_over_directions_N_per_m": 1.2, "outer_atoms_move_out_from_slab_middle_A": [{"Au": -0.13}, {"Au": -0.22}]}, "ground_state": {"method": "r²SCAN", "program": "dft", "energy_above_hull_meV_per_atom": 0, "magnetic_order": "none"}, "notes_on_the_results": {"notes": ["Another cut of this face gives 0.91 J/m², as the mean of its two sides."]}, "run_times": {"this_property": ["The learned potential PET-OMat, first guess at the structure, which DFT may not use (9 atoms): 8 s on 4 vCPUs (AMD EPYC).", "The learned potential PET-OMat, screening and relaxations of candidate slabs, 3 runs (at most 112 atoms): from 40 s (1 face) to 7.1 min (10 faces) on 16 vCPUs, summing to 9.1 min.", "r²SCAN relaxation in a fixed cell, 5 runs (cell with vacuum): from 37 s (27 atoms, 33 k-points, 5 steps) to 4.5 min (90 atoms, 15 k-points, 5 steps) on 16 vCPUs (AMD EPYC), summing to 8.3 min.", "r²SCAN single point, 6 runs: from 44 s (27 atoms, 80 k-points, cell with vacuum) to 7.2 min (90 atoms, 28 k-points, cell with vacuum) on 16 vCPUs, summing to 14 min.", "r²SCAN single point, 3 runs (9 atoms): from 86 s (1,274 k-points) to 2.1 min (1,440 k-points) on 4 vCPUs, summing to 5.7 min.", "r²SCAN single point (18 atoms, 728 k-points): 7 s on one H100 GPU.", "Together these used 8.8 vCPU-hours and 7 s of an H100.", "These runs were for 5 cuts of its faces together."]}}